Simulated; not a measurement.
{"layers_of": "chd", "formula": "C6H8", "series": "Only the coverage changes.", "abbreviations": {"chd": "1,3-cyclohexadiene, C6H8"}, "face": "Rh(100)", "about": "Part of a network of reactions for the thermal atomic layer deposition of Rh on itself. The slab was cut from the crystal at rev-vdW-DF2's lattice (a = 3.811 Å), and is 7.6 Å thick, with its lowest 60% of atoms held. In rev-vdW-DF2 its surface energy is 14% above that of the lowest face that was tried, (111). In rev-vdW-DF2's tests of this slab with Cl, CO and an adatom, a finer k-mesh than the energies' moved an energy of adsorption by up to 0.01 eV (0.6%), a wider cell (where the site was the same) by 0.007 eV (0.4%), and more held layers by 0.02 eV (1.1%), where the percentages are of those energies' mean size.", "method": "Plane-wave PAW DFT in our DFT code. rev-vdW-DF2 made the structures and vibrations, from starts that learned potentials proposed, and r²SCAN+rVV10, optB88-vdW and RPBE are single points on those structures. optB88-vdW is close kin to rev-vdW-DF2, so their agreement shows little. RPBE has no dispersion, so it binds large fragments too weakly, to the slab and to each other. A star marks what is adsorbed. Energies are electronic, with no zero-point energy unless they say so. PET-MAD ran with D3 dispersion. The slab is Rh80, with its lowest 48 atoms held, in a cell of 1.16 nm² by 27.5 Å, with a dipole correction. Its k-mesh is 2×2 shifted for structures and 3×3 for energies, which are extrapolated from a Gaussian smearing of 0.2 eV. Each energy had a search for lower electronic states. rev-vdW-DF2's also tested for a magnet, and the other methods have spin only where it found one. Each layer is the lowest that was found with every copy whole and touching the slab, and with no atom of the slab over about 1.8 Å from its site. It has to repeat with the cell, so an order that doesn't fit is missed. Copies may not come within bonding distance, of about 1.25 single bonds, except by metal, Si or B atoms, or as bare P. Nothing here tests a layer against breaking up, or against a compound of the film. The cell holds only a few copies, and some counts can't pack evenly in it. So where the binding jumps, and by how much, depends on the cell as well as on the ligand. ", "known_errors": ["Against 9 binding energies of H, O and small molecules on Ru, Rh and Ir, derived from measurements, the mean absolute error was 0.33 eV (29% of the mean size) in rev-vdW-DF2, 0.49 (43%) in r²SCAN+rVV10, 0.33 (29%) in optB88-vdW and 0.29 (25%) in RPBE. In rev-vdW-DF2, all of them were too strong. RPBE's error is mostly that of NH₃ and two alkanes, which it binds too weakly or not at all. In rev-vdW-DF2, 7 differences between them of over 0.2 eV (0.61 on average) were 25% off, and 100% had the right sign. So rev-vdW-DF2 missed our pass mark (0.2 eV and 25%, with differences under 50% off and 85% right in sign). Trends between faces are barely tested. No measured case had a halogen, a precursor or a large ligand, or was on Mo or a compound.", "Against the 7 densest layers seen in vacuum on Ru and Rh, the mean absolute error was 0.10 of a layer (17% of the mean size) in rev-vdW-DF2, 0.14 (23%) in r²SCAN+rVV10, 0.10 (17%) in optB88-vdW and 0.08 (14%) in RPBE. Ours end where one more molecule binds by under 30 kT, partly at assumed temperatures, and Cl's and Br's were 56% and 31% too dense in rev-vdW-DF2, though slow sticking may limit the measured ones. Against 2 measured falls of binding with coverage on Ru, the mean absolute error was 0.18 eV (41% of the mean size) in rev-vdW-DF2, 0.15 (34%) in r²SCAN+rVV10, 0.18 (40%) in optB88-vdW and 0.07 (16%) in RPBE. So rev-vdW-DF2 met our pass mark (20% in the layers, and 0.2 eV and 50% in the falls). No measured case was of a large ligand, or on Mo or a compound.", "For 42 random fragments and faces, a search twice as long from another seed differed by 0.010 eV a copy on average over 216 counts (4% of their mean change with coverage), and 0.24 at worst, where no atom of the slab had moved by over 0.8 Å. Where one had, it was 0.037 eV a copy on average over 69 counts (11% of their mean change with coverage), and 0.23 at worst.", "In 54 random cases with no spin in the narrower cells, VASP's r²SCAN+rVV10 gave the changes in a copy's mean energy with coverage within 0.011 eV of this program's on average (2.4% of their mean size), and 0.05 eV at worst."], "search": "At each count the learned potential PET-MAD began 48 to 96 relaxations, of ordered and random arrangements and of changes to the lowest. Another learned potential also ranked the lowest, with short anneals. DFT relaxed up to 5 of each count, and a lower one may exist.", "reaction": "chd(g) → chd*", "how_to_read": "A further copy's energy is the mean for those added since the row before. Structures have z from the clean slab's highest atom, and leave out H. Distances between copies leave out H.", "clean_face_in_rev-vdW-DF2": {"sides_Å": [[10.78, 0.0], [0.0, 10.78]], "repeats_of_its_smallest_cell": 16, "work_function_eV": 5.37, "highest_atoms_Å": "Rh 1.35 1.35 -1.82; Rh 1.35 4.04 -1.82; Rh 1.35 6.74 -1.82; Rh 1.35 9.43 -1.82; Rh 4.04 1.35 -1.82; Rh 4.04 4.04 -1.82; Rh 4.04 6.74 -1.82; Rh 4.04 9.43 -1.82; Rh 6.74 1.35 -1.82; Rh 6.74 4.04 -1.82; Rh 6.74 6.74 -1.82; Rh 6.74 9.43 -1.82; Rh 9.43 1.35 -1.82; Rh 9.43 4.04 -1.82; Rh 9.43 6.74 -1.82; Rh 9.43 9.43 -1.82; Rh 0.00 0.00 0.00; Rh 0.00 2.70 0.00; Rh 0.00 5.39 0.00; Rh 0.00 8.09 0.00; Rh 2.70 0.00 0.00; Rh 2.70 2.70 0.00; Rh 2.70 5.39 0.00; Rh 2.70 8.09 0.00; Rh 5.39 0.00 0.00; Rh 5.39 2.70 0.00; Rh 5.39 5.39 0.00; Rh 5.39 8.09 0.00; Rh 8.09 0.00 0.00; Rh 8.09 2.69 0.00; Rh 8.08 5.39 0.00; Rh 8.09 8.09 0.00"}, "layers": [{"copies": 1, "per_nm²": 0.9, "each_further_copy_eV": {"rev-vdW-DF2": -2.68, "r²SCAN+rVV10": -3.12, "optB88-vdW": -2.59, "RPBE": -1.02, "range": "2.10 eV, 89% of their mean size (0.53 eV without RPBE)", "signs": "agree"}, "in_rev-vdW-DF2": {"copies_by_their_bonds": {"C to 1 Rh (×4); H to 1 Rh": 1}, "bonds_to_the_slab_Å": {"C–Rh": "2.13 to 2.30", "H–Rh": "1.89"}, "mean_bader_charge_e": -0.11, "work_function_eV": 4.49, "largest_move_of_a_slab_atom_Å": 0.1, "structure_Å": "C 10.89 7.10 2.16; C 10.03 8.25 2.12; C 8.58 8.07 2.15; C 8.15 6.84 2.95; C 8.91 5.56 2.58; C 10.36 5.75 2.17"}}, {"copies": 2, "per_nm²": 1.7, "each_further_copy_eV": {"rev-vdW-DF2": -2.43, "r²SCAN+rVV10": -2.93, "optB88-vdW": -2.3, "RPBE": -0.7, "range": "2.23 eV, 107% of their mean size (0.63 eV without RPBE)", "signs": "agree"}, "mean_of_all_copies_eV": {"rev-vdW-DF2": -2.56, "r²SCAN+rVV10": -3.02, "optB88-vdW": -2.44, "RPBE": -0.86}, "in_rev-vdW-DF2": {"copies_by_their_bonds": {"C to 1 Rh (×3); C to 2 Rh": 2}, "bonds_to_the_slab_Å": {"C–Rh": "2.12 to 2.52"}, "to_the_nearest_other_copy_Å": "4.85", "mean_bader_charge_e": -0.19, "work_function_eV": 3.86, "largest_move_of_a_slab_atom_Å": 0.15, "structure_Å": "C 0.60 4.25 1.88; C 2.06 4.28 1.92; C 2.76 5.49 2.24; C 2.04 6.71 2.78; C 0.54 6.52 3.04; C -0.14 5.43 2.25; C 7.48 1.14 1.88; C 6.02 1.11 1.92; C 5.32 -0.10 2.24; C 6.04 -1.32 2.78; C 7.55 -1.13 3.04; C 8.23 -0.04 2.25"}}, {"copies": 3, "per_nm²": 2.6, "each_further_copy_eV": {"rev-vdW-DF2": -1.27, "r²SCAN+rVV10": -1.5, "optB88-vdW": -1.25, "RPBE": 0.92, "range": "2.42 eV, 196% of their mean size (0.25 eV without RPBE)", "signs": "differ, but only by RPBE's"}, "mean_of_all_copies_eV": {"rev-vdW-DF2": -2.13, "r²SCAN+rVV10": -2.52, "optB88-vdW": -2.04, "RPBE": -0.27}, "in_rev-vdW-DF2": {"copies_by_their_bonds": {"C to 1 Rh (×4)": 3}, "bonds_to_the_slab_Å": {"C–Rh": "2.12 to 2.18"}, "to_the_nearest_other_copy_Å": "3.42 to 3.51", "mean_bader_charge_e": -0.28, "work_function_eV": 3.96, "largest_move_of_a_slab_atom_Å": 0.12, "structure_Å": "C 0.65 7.39 1.99; C 0.77 5.94 2.01; C 2.13 5.37 2.08; C 3.22 6.11 2.86; C 2.91 7.59 3.07; C 1.91 8.16 2.07; C 8.63 1.93 1.93; C 8.84 0.48 1.96; C 10.21 0.01 2.14; C 11.03 0.79 3.16; C 10.74 2.30 3.20; C 9.83 2.78 2.07; C 3.31 1.98 1.93; C 3.52 0.52 1.95; C 4.90 0.05 2.14; C 5.66 0.81 3.21; C 5.42 2.33 3.22; C 4.53 2.81 2.08"}}, {"copies": 4, "per_nm²": 3.4, "each_further_copy_eV": {"rev-vdW-DF2": -1.6, "r²SCAN+rVV10": -1.96, "optB88-vdW": -1.53, "RPBE": 0.7, "range": "2.66 eV, 184% of their mean size (0.43 eV without RPBE)", "signs": "differ, but only by RPBE's"}, "mean_of_all_copies_eV": {"rev-vdW-DF2": -2.0, "r²SCAN+rVV10": -2.38, "optB88-vdW": -1.92, "RPBE": -0.02}, "in_rev-vdW-DF2": {"copies_by_their_bonds": {"C to 1 Rh (×4)": 4}, "bonds_to_the_slab_Å": {"C–Rh": "2.13 to 2.16"}, "to_the_nearest_other_copy_Å": "3.47", "mean_bader_charge_e": -0.31, "work_function_eV": 3.84, "largest_move_of_a_slab_atom_Å": 0.11, "structure_Å": "C 0.56 7.35 1.93; C 0.75 5.90 1.95; C 2.13 5.41 2.12; C 2.91 6.17 3.20; C 2.66 7.68 3.22; C 1.78 8.17 2.07; C 8.64 1.96 1.93; C 8.84 0.51 1.95; C 10.21 0.02 2.13; C 11.00 0.78 3.20; C 10.74 2.29 3.22; C 9.87 2.77 2.07; C 5.95 7.34 1.93; C 6.15 5.90 1.95; C 7.53 5.42 2.13; C 8.30 6.18 3.20; C 8.05 7.69 3.21; C 7.17 8.17 2.07; C 3.25 1.96 1.93; C 3.45 0.51 1.95; C 4.83 0.03 2.13; C 5.61 0.79 3.20; C 5.35 2.30 3.21; C 4.47 2.78 2.07"}}, {"copies": 5, "per_nm²": 4.3, "each_further_copy_eV": {"rev-vdW-DF2": 3.55, "r²SCAN+rVV10": 3.36, "optB88-vdW": 3.37, "RPBE": 4.83, "range": "1.47 eV, 39% of their mean size (0.19 eV without RPBE)", "signs": "agree"}, "mean_of_all_copies_eV": {"rev-vdW-DF2": -0.89, "r²SCAN+rVV10": -1.23, "optB88-vdW": -0.86, "RPBE": 0.95}, "in_rev-vdW-DF2": {"copies_by_their_bonds": {"C to 1 Rh (×2)": 2, "C to 1 Rh; C to 2 Rh; H to 1 Rh": 1, "C to 1 Rh (×3); C to 2 Rh; H to 1 Rh": 1, "C to 1 Rh; C to 2 Rh; H to 1 Rh (×2)": 1}, "bonds_to_the_slab_Å": {"C–Rh": "2.08 to 2.47", "H–Rh": "1.82 to 1.90"}, "to_the_nearest_other_copy_Å": "3.02 to 3.14", "mean_bader_charge_e": -0.27, "work_function_eV": 3.6, "largest_move_of_a_slab_atom_Å": 0.2, "structure_Å": "C 5.17 6.08 3.31; C 4.53 5.61 2.06; C 3.10 6.02 1.98; C 2.38 5.58 3.26; C 2.96 6.38 4.44; C 4.45 6.39 4.40; C 8.04 9.87 2.96; C 7.34 9.51 1.71; C 6.09 8.70 1.95; C 5.22 9.32 3.04; C 6.03 9.30 4.35; C 7.44 9.76 4.17; C 0.05 1.38 2.07; C 0.86 2.56 2.05; C 2.32 2.38 2.07; C 2.77 1.16 2.85; C 2.06 -0.12 2.47; C 0.61 0.06 2.09; C 8.58 5.86 3.16; C 8.90 6.45 1.83; C 10.34 6.89 1.76; C 10.72 7.72 3.00; C 10.39 7.08 4.37; C 9.26 6.12 4.29; C 8.29 2.85 3.20; C 7.44 3.04 2.01; C 6.08 2.43 2.14; C 5.50 2.88 3.48; C 6.32 2.19 4.58; C 7.79 2.42 4.37"}}, {"copies": 6, "per_nm²": 5.2, "each_further_copy_eV": {"rev-vdW-DF2": 2.69, "r²SCAN+rVV10": 2.55, "optB88-vdW": 2.64, "RPBE": 5.06, "range": "2.51 eV, 78% of their mean size (0.14 eV without RPBE)", "signs": "agree"}, "mean_of_all_copies_eV": {"rev-vdW-DF2": -0.29, "r²SCAN+rVV10": -0.6, "optB88-vdW": -0.28, "RPBE": 1.63}, "in_rev-vdW-DF2": {"copies_by_their_bonds": {"C to 2 Rh (×2); H to 1 Rh (×2)": 2, "C to 1 Rh (×2)": 2, "C to 1 Rh; C to 2 Rh; H to 1 Rh": 1, "C to 1 Rh (×2); H to 1 Rh": 1}, "bonds_to_the_slab_Å": {"C–Rh": "2.06 to 2.51", "H–Rh": "1.72 to 2.00"}, "to_the_nearest_other_copy_Å": "2.95 to 3.18", "mean_bader_charge_e": -0.25, "work_function_eV": 3.54, "largest_move_of_a_slab_atom_Å": 0.28, "structure_Å": "C 2.75 3.77 3.17; C 3.30 4.17 1.84; C 4.72 4.61 1.92; C 4.86 5.52 3.14; C 4.61 4.79 4.46; C 3.35 4.00 4.35; C 2.42 0.61 3.12; C 1.96 1.06 1.80; C 0.51 1.46 1.73; C -0.07 2.04 3.03; C 0.33 1.29 4.31; C 1.70 0.71 4.25; C 5.48 1.75 3.08; C 6.02 1.36 1.75; C 7.49 1.08 1.77; C 7.99 0.38 3.04; C 7.54 1.06 4.34; C 6.16 1.62 4.24; C -0.22 8.70 3.13; C 0.68 8.69 1.96; C 1.90 7.84 2.12; C 2.52 8.15 3.48; C 1.56 7.84 4.64; C 0.17 8.31 4.35; C 7.84 7.62 3.38; C 7.41 8.09 2.06; C 5.94 8.26 1.99; C 5.42 9.15 3.09; C 5.76 8.56 4.47; C 7.09 7.87 4.49; C 10.81 5.34 3.27; C 10.06 5.54 2.02; C 8.87 4.65 1.91; C 7.97 4.60 3.13; C 8.75 4.56 4.47; C 10.19 4.93 4.40"}}], "denser_layers": "The search stopped once further copies bound over 3.5 eV more weakly than a lone one on PET-MAD. Beyond 4 in the cell further copies are unbound against chd(g) in every method, so those rows are forced packings. A real layer may saturate well before that.", "unevenness": "In rev-vdW-DF2 these counts lie above patches of a thinner and a denser layer: 3 (0.16 eV a cell), 5 (0.43 eV a cell). Either the copies gather into islands, or the cell or the search missed a lower arrangement.", "lower_structures": ["In rev-vdW-DF2, with 5 in the cell, a start in which a copy broke up ended 1.49 eV a cell lower, so that layer is at best metastable.", "In rev-vdW-DF2, with 6 in the cell, a start in which a copy broke up ended 0.80 eV a cell lower, so that layer is at best metastable."], "whether_the_methods_agree_on_further_copies": {"margin_eV": 0.05, "on_each_member's_sign": {"agree": 4, "disagree": 2}, "on_each_pair's_order": {"agree": 14, "disagree": 1}}, "run_times": ["a search for a fragment's layers with the learned potential PET-MAD (164 atoms): 2,678 s on 16 vCPUs (Intel Xeon).", "anneals by molecular dynamics, and relaxations with a learned potential, and not DFT, 6 runs (94 to 164 atoms): 91 to 133 s each on one shared H100.", "relaxations with a learned potential, and not DFT, 6 runs (94 to 164 atoms): 1 to 2 s each on one shared H100.", "rev-vdW-DF2 relaxation of a slab in our DFT code, 23 runs (80 to 164 atoms): 58 to 904 s each on 16 vCPUs (AMD EPYC, Intel Xeon).", "rev-vdW-DF2 single point on a slab in our DFT code, with a search for lower electronic states, 8 runs (80 to 164 atoms): 27 to 1,616 s each on 16 vCPUs (AMD EPYC, Intel Xeon).", "r²SCAN+rVV10 single point on a slab in our DFT code, with a search for lower electronic states, 7 runs (80 to 164 atoms): 194 to 1,072 s each on 16 vCPUs (AMD EPYC, Intel Xeon).", "optB88-vdW single point on a slab in our DFT code, with a search for lower electronic states, 7 runs (80 to 164 atoms): 53 to 236 s each on 16 vCPUs (AMD EPYC, Intel Xeon).", "RPBE single point on a slab in our DFT code, with a search for lower electronic states, 7 runs (80 to 164 atoms): 57 to 359 s each on 16 vCPUs (AMD EPYC, Intel Xeon)."]}